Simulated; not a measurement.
{"formula": "Zr2B", "space_group": "C2/m", "property": "Bader charges", "method": {"name": "r²SCAN, with Bader's analysis of the density", "program": "our DFT code", "known_error": "In our tests on over 100 crystals, our DFT code's and VASP's mean charges of an element differed by 0.01 e in the median, and by about 0.3 e at most, in perchlorates, where our DFT code's match a calculation with all the electrons."}, "notes": ["Sites are numbered by element in the order of the structure's list, and are given only where an element's atoms differ by 0.05 e or more.", "A Bader charge is not an oxidation state: in a salt it's usually smaller, and in an alloy it also counts how the atoms share the space.", "Our own script averages the atoms' charges, and gives any maximum of the density on a bond between two like atoms of a non-metal or metalloid to those atoms.", "Electrons between the atoms, as in an electride, count as an atom's unless the density has a maximum there."], "caution": "The crystal's structure or ground state is in some doubt; see the notes after the results.", "values": {"mean_charges_e": {"Zr": 0.82, "B": -1.64}, "charges_of_unlike_sites_e": {"Zr1": 1.04, "Zr2": 0.6}, "mean_basin_volumes_Å3": {"Zr": 18.4, "B": 14.5}}, "structure": {"cell": {"a": 10.506, "b": 3.442, "c": 7.431, "beta": 130.24}, "sites": [["Zr", "4i", 0.077, 0, 0.3705], ["Zr", "4i", 0.3217, 0, 0.9183], ["B", "4i", 0.4002, 0, 0.3575]], "relaxed_in": "r²SCAN", "starting_structure": "a calculated one from the Alexandria database"}, "ground_state": {"method": "r²SCAN", "program": "our DFT code", "energy_above_hull_meV_per_atom": 88, "magnetic_order": "none"}, "notes_on_the_results": {"notes": ["The remaining notes are on the crystal's structure and ground state.", "Another structure of this formula, one from Alexandria in space group R-3m, lies 57 meV per atom below the crystal."]}, "run_times": {"this_property": ["Our DFT code, r²SCAN single point with Bader charges (6 atoms, 882 k-points): 17 s on 4 vCPUs (AMD EPYC)."]}}